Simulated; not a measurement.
{"formula": "YSc2MgPd4", "space_group": "R-3m", "property": "plasma frequency and Fermi velocity", "method": {"name": "r²SCAN", "program": "The DFT code and BoltzTraP2 26.3.1", "known_error": "In our tests on 28 metals, its plasma frequencies missed the measured ones by 13% in the median and were mostly too high, most of all in the magnets Fe and FeSn, at 1.7 and 2.6 times the measured."}, "notes": ["BoltzTraP2 interpolated the bands from 1030 irreducible k-points. The sums over the Fermi surface are at 300 K, without spin–orbit coupling. The plasma frequency is Drude's, unscreened. All electrons are taken to have one mean free path λ, which isn't calculated. Correlations that make electrons heavier are left out."], "structure": {"cell": {"a": 4.682, "c": 23.155}, "sites": [["Y", "3a", 0, 0, 0], ["Sc", "6c", 0, 0, 0.2436], ["Mg", "3b", 0, 0, 0.5], ["Pd", "6c", 0, 0, 0.1249], ["Pd", "6c", 0, 0, 0.3803]], "relaxed_in": "r²SCAN", "starting_structure": "a calculated one from the Alexandria database"}, "values": {"plasma_frequency_eV": 5.37, "rms_fermi_velocity_1e5_m_per_s": 5.91, "resistivity_times_mean_free_path_1e-16_ohm_m2": 10.5, "lowest_plasma_frequency_eV": 5.32, "highest_plasma_frequency_eV": 5.47, "resistivity_times_mean_free_path_along_best_axis_1e-16_ohm_m2": 10.3, "resistivity_times_mean_free_path_along_worst_axis_1e-16_ohm_m2": 10.7}, "ground_state": {"method": "r²SCAN", "program": "dft", "energy_above_hull_meV_per_atom": 37, "magnetic_order": "none"}, "notes_on_the_results": {"notes": ["The plasma frequency is 5.32 eV in the ab plane and 5.47 along c, with a root mean square of 5.37. On their own k-mesh, these sums have 0.58 states per eV and atom at the Fermi level.", "The resistivity times λ is 10.7 × 10⁻¹⁶ Ω m² in the ab plane and 10.3 along c, with a harmonic mean of 10.5."]}, "run_times": {"this_property": ["r²SCAN single point with band energies, 2 runs (8 atoms, 338 k-points): 15 s (bands at 58 k-points) and 24 s (bands at 144 k-points) on 4 vCPUs (Intel Xeon).", "r²SCAN single point with band energies, 5 runs (8 atoms, 338 k-points): from 17 s to 39 s (both of those: bands at 320 k-points) on 16 vCPUs (Intel Xeon), summing to 2.1 min.", "BoltzTraP2, band interpolation and Boltzmann transport, 4 runs (8 atoms, 5 bands): from 6 s (58 irreducible k-points) to 9 s (1,030 irreducible k-points) on 4 vCPUs (Intel Xeon), summing to 30 s.", "Together these used 38 vCPU-minutes."]}}